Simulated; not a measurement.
{"title": "A matched pair for the selective deposition of Mo: MoOCl₄, with no inhibitor, on oxidised W and on SiO₂", "precursor": "MoOCl₄ [tetrachlorooxomolybdenum]", "co-reactant": "H₂ [hydrogen]", "series": ["Selective deposition: MoOCl₄ [tetrachlorooxomolybdenum], with no inhibitor, on two surfaces. The first is each member in turn, and the second is amorphous SiO₂ with 4.1 OH per nm²", "Selective deposition: each precursor, with no inhibitor, on two surfaces. The first is amorphous WO₃ with 4.1 OH per nm² (a model of tungsten's native oxide), and the second is amorphous SiO₂ with 4.1 OH per nm²"], "method": "Plane-wave PAW DFT, on periodic slabs. Learned potentials quenched any glass and proposed the poses and paths, and r²SCAN+rVV10 refined the lowest, so it gives the structures, bond lengths and charges. The other functionals' energies are single points on those structures, with hybrids only where the slab has a gap. A lower pose or path may exist, and only a few sorts of first reaction were searched.", "known_errors": "Such calculations failed our test of whether they predict a measured selectivity. A kinetic rule, which we fixed beforehand, turned their energies into a call of growth on one surface, on the other, or with no selectivity. It was right for 22 of 50 published cases (44%), where always saying “no selectivity” is right for 25. Of the 25 selective cases it got 6 and had 3 backwards, and it called 9 of the other 25 selective. Where all the functionals agreed it was right for 19 of 38. On 24 further cases it got 11, as does that same guess. This tests the slabs, the energies and that rule together, and says nothing of any one energy's accuracy. The simpler comparisons of rates that are given here weren't tested themselves, and neither they nor the methods' agreement should be read as a forecast of whether or where a film grows. Each surface is one small, ideal patch, which is taken to stay as it is. A rate is that of the most reactive site that was found, however scarce, so a face with few such sites can seem as reactive as one with many. Steps, grain boundaries, dirt, later reactions, the precursor's decomposition in the gas and the growth of nuclei are left out, so a ratio of first steps' rates isn't a film's selectivity. This method's transition states missed our check against measurements: r²SCAN+rVV10 put 18 of 19, mostly of small molecules on silicon and metals, lower against the gas than experiments do, and was off by 0.38 eV on average (76% of their mean size, or 3.7 decades in a rate at 250 °C), and rev-vdW-DF2 by 0.30 eV (59%). A second check judged r²SCAN+rVV10's mean errors by pass marks that we fixed beforehand. Its measurements are mostly of small molecules, and its desorptions mostly of weakly bound ones, near 200 K. The 55 free-energy barriers to desorption from metals were 22% off, mostly too high, which passes, but is no better than guessing one value for all (rev-vdW-DF2 was 30% off, mostly too low, and misses). Without Au and Ag r²SCAN+rVV10's error is 32%, which would miss. The 31 on bare oxides and graphite were 18% off, which passes (rev-vdW-DF2 was 29% off, and misses). The 20 prefactors of desorption were 1.5 decades off, mostly too high, which only just passes, but is no better than guessing one value for all. The 16 free-energy barriers to a first reaction on metals were 26% off, mostly too low, which misses (rev-vdW-DF2 was 26% off, mostly too low, and misses). The 14 free-energy barriers to a layer's decomposition on metals were 51% off, mostly too high, which misses, and is no better than guessing one value for all (rev-vdW-DF2 was 50% off, and misses). The worst was four times too high, in a perfect layer that left its fragments no free site, and 3 more layers gave no value. The 10 chances that a precursor reacts at a collision were 4.2 decades off, too high in 8, which misses, and is no better than guessing one value for all (rev-vdW-DF2 was 4.0 decades off, too high in 8, and misses). About half of those references are our estimates from the dose that saturates a face, whereas the calculation is for its best site. The 12 chances that H₂ or CH₄ reacts at a collision with a metal were 1.6 decades off, too high in 12, which passes (rev-vdW-DF2 was 1.0 decades off, too high in 10, and passes). The 43 full layers' densities were 27% off, which misses. On metals the outcome was right for 42 of 43 molecules that react on heating, and 18 of 27 that leave whole, which misses. Another 5 of its slowest cases hadn't ended. No rate was checked for a precursor of Mo, Ru or Hf, on a native oxide, or for any precursor on a layer. The SiO₂ slab isn't in its lowest form. The values here count from the slab as it was prepared, unless they say otherwise.", "definitions": "Energies are electronic ones, in eV, with no zero-point term. A binding energy, a top and a reaction energy count from the surface and the molecule apart, and are negative where they lie lower. A reaction's top is its highest saddle, or what stands in for one, and its products may lie higher still. Its barrier is that top above the whole molecule's bound state, as it's given. No barrier was searched between that state and the gas or a path's start, so the desorption barrier is taken as the binding's size. A reaction's values are those of the site where its path was followed, and its product may lie lower at another. A table of the fastest reaction's rates takes each method's own fastest at each temperature. A star marks what is bound to the surface, and ·H a molecule or ligand that has taken up a hydrogen.", "rates": {"about": "Rates are by transition-state theory, from each named method's energies on r²SCAN+rVV10's structures, with a value for each temperature. The spread is the range of the methods' logarithms. rev-vdW-DF2 and optB88-vdW are close kin, so their agreement shows little. Gases are ideal, with their translation, rigid rotation, symmetry number and spin. Calculated vibrations are r²SCAN+rVV10's harmonic ones, of the whole molecule and of the surface's light atoms that it engages. A small imaginary one counts as real, and any under 50 cm⁻¹ is raised to that. Estimated vibrations come from a rule of ours, which turns a gas's rigid motions into soft vibrations and is fitted to calculated ones, so their prefactors are only typical ones. On 919 calculated states, most of them outside that fit, it misses the free energy's thermal part by 12% on average (about 13-fold in a rate at 280 °C), and by far more with bulky ligands, so it's shifted to match a like calculated state where there is one. Where H₂ meets a precursor's fragment, the estimate for a top or an added product is instead the median of the like calculated ones, which misses those by 7% on average. Every site is taken to cover 0.2 nm², to match the calculated one, to ignore its neighbours and to trap each molecule that strikes it while it's empty. Desorption follows from that by detailed balance. “At once” marks a constant over kT/h, about 10¹³ s⁻¹, where this theory fails and no spread is given. A reaction's rate is how fast an unreacted site is converted for good, if that were its only reaction. A product can fall back until its by-product leaves, or until a further step uses it up, which is assumed to take a second. Only the time that a site spends unreacted is counted, so a rate can exceed that step's. The rate includes the wait for a molecule, so it can't exceed the collisions, and methods that all reach that limit may still differ on the barrier. Tunnelling, other conformers and a weakly bound molecule's free gliding are left out, so the spread isn't the whole error. These are single steps on an ideal face, and not rates of growth.", "celsius": [250, 400, 550], "pressures_Pa": {"precursor": 10, "co-reactant": 100}}, "surfaces": {"oxidised W": {"is": "amorphous WO₃ with 4.1 OH per nm² (a model of tungsten's native oxide)", "note": "This is one patch of 1.5 nm² of one glass, whose sites differ from each other and from other patches'. All of its W is W(VI), where a real native oxide has lower oxides and the metal beneath it, which can take or give electrons.", "slab's_band_edges_from_the_vacuum_eV": {"r²SCAN+rVV10": {"highest_filled": -8.19, "lowest_empty": -5.36}, "HSE06-D3(BJ)": {"highest_filled": -8.97, "lowest_empty": -5.14}}}, "SiO₂": {"is": "amorphous SiO₂ with 4.1 OH per nm²", "note": "This is one patch of 1.5 nm² of one glass, whose sites differ from each other and from other patches'. It has strained small rings, and hollows about 5 Å deep.", "slab's_band_edges_from_the_vacuum_eV": {"r²SCAN+rVV10": {"highest_filled": -8.15, "lowest_empty": -1.93}, "HSE06-D3(BJ)": {"highest_filled": -9.09, "lowest_empty": -1.75}}}}, "precursor_on_the_clean_surfaces": {"oxidised W": {"cell": "1.46 nm², 105 atoms before the gas, 1×1 k-points and 540 eV", "doubts": ["Some of these results are doubtful; see the notes after them."], "whole_molecule": {"held_by": "1 bond between its Mo and the face's O and 1 hydrogen bond between its Cl and the face's H", "shortest_distances_Å": {"its Mo to the face's O": 2.38, "its Cl to the face's H": 2.27}, "bader_charge_of_the_bound_molecule_e": 0.01, "binding_energy_eV": {"r²SCAN+rVV10": -0.98, "rev-vdW-DF2": -0.79, "optB88-vdW": -1.02, "HSE06-D3(BJ)": -1.12, "ωB97M-V": -1.04, "spread": "0.33 eV (34%)"}, "vibrations": "calculated", "desorption": {"log10_prefactor_per_second_at_400_C": 16.8, "log10_rate_constant_per_second": {"r²SCAN+rVV10": [8.7, 10.5, 11.7], "rev-vdW-DF2": [10.5, 11.9, 12.8], "optB88-vdW": [8.3, 10.2, 11.4], "HSE06-D3(BJ)": [7.3, 9.4, 10.8], "ωB97M-V": [8.1, 10.1, 11.3], "spread": [3.2, 2.5, 2.0]}}}, "fastest_reaction_by_r²SCAN+rVV10_at_400_C": {"equation": "O–H* + MoOCl₄ → O–MoOCl₃* + HCl", "doubts": ["Some of these results are doubtful; see the notes after them."], "sort": "exchange of its Cl with the face's O–H", "lengths_at_its_top_Å": {"O–H, parting": 1.69, "H–Cl, forming": 1.31, "Mo–O, forming": 1.95}, "barrier_eV": {"r²SCAN+rVV10": 0.88, "rev-vdW-DF2": 0.73, "optB88-vdW": 0.79, "HSE06-D3(BJ)": 0.8, "ωB97M-V": 0.96, "spread": "0.23 eV (26%)"}, "reaction_energy_with_the_by_product_in_the_gas_eV": {"r²SCAN+rVV10": -0.4, "rev-vdW-DF2": -0.29, "optB88-vdW": -0.45, "HSE06-D3(BJ)": -0.51, "ωB97M-V": -0.42, "spread": "0.22 eV (55%)"}, "the_same_with_the_product_settled_to_a_lower_form_which_the_rates_do_not_use_eV": {"r²SCAN+rVV10": -0.59, "rev-vdW-DF2": -0.46, "optB88-vdW": -0.61, "HSE06-D3(BJ)": -0.71, "ωB97M-V": -0.62, "spread": "0.25 eV (42%)"}, "desorption_barrier_of_the_by_product_eV": {"r²SCAN+rVV10": 0.38, "rev-vdW-DF2": 0.33, "optB88-vdW": 0.41, "HSE06-D3(BJ)": 0.37, "ωB97M-V": 0.35, "spread": "0.08 eV (21%)"}, "vibrations": "calculated", "log10_prefactor_per_second_at_400_C": 13.2, "notes_on_the_results": {"doubts": ["Another proposed path, which might be lower, came to nothing in DFT.", "Its saddle is very loose, or another motion's."]}}, "log10_rate_of_the_fastest_reaction_per_site_per_second": {"r²SCAN+rVV10": [0.8, 0.7, 0.6], "rev-vdW-DF2": [0.4, 0.4, 0.4], "optB88-vdW": [2.1, 1.6, 1.4], "HSE06-D3(BJ)": [3.0, 2.4, 2.0], "ωB97M-V": [0.6, 0.5, 0.5], "spread": [2.6, 2.0, 1.6]}, "other_reactions": [{"equation": "MoOCl₄ → MoOCl₃* + Cl*", "r²SCAN+rVV10": {"reaction_energy_eV": -1.17}, "notes_on_the_results": {"doubts": ["At 400 °C its product mostly falls back."]}}, {"equation": "O–H* + MoOCl₄ → O–MoCl₄(OH)*", "r²SCAN+rVV10": {"reaction_energy_eV": -0.3}, "notes_on_the_results": {"doubts": ["At 400 °C its product mostly falls back."]}}], "notes_on_the_results": {"doubts": ["D3's coefficients for W switch near these structures, by a step of about 0.13 eV for each such atom, so HSE06-D3(BJ)'s values are less sure."]}}, "SiO₂": {"cell": "1.45 nm², 101 atoms before the gas, 1×1 k-points and 540 eV", "whole_molecule": {"held_by": "1 bond between its Mo and the face's O and 1 hydrogen bond between its Cl and the face's H", "shortest_distances_Å": {"its Mo to the face's O": 2.42, "its Cl to the face's H": 2.36}, "its_most_stretched_bond": "Mo–Cl, by 4%", "bader_charge_of_the_bound_molecule_e": -0.02, "binding_energy_eV": {"r²SCAN+rVV10": -0.96, "rev-vdW-DF2": -0.78, "optB88-vdW": -0.95, "HSE06-D3(BJ)": -0.97, "ωB97M-V": -0.99, "spread": "0.21 eV (22%)"}, "vibrations": "calculated", "desorption": {"log10_prefactor_per_second_at_400_C": 17.2, "log10_rate_constant_per_second": {"r²SCAN+rVV10": [9.2, 11.0, 12.1], "rev-vdW-DF2": [10.9, 12.3, 13.2], "optB88-vdW": [9.3, 11.0, 12.1], "HSE06-D3(BJ)": [9.0, 10.9, 12.0], "ωB97M-V": [8.9, 10.7, 11.9], "spread": [2.0, 1.6, 1.3]}}}, "fastest_reaction_by_r²SCAN+rVV10_at_400_C": {"equation": "O–H* + MoOCl₄ → O–MoOCl₃* + HCl", "doubts": ["Some of these results are doubtful; see the notes after them."], "sort": "exchange of its Cl with the face's O–H", "lengths_at_its_top_Å": {"O–Mo, forming": 3.18}, "barrier_eV": {"r²SCAN+rVV10": 0.66, "rev-vdW-DF2": 0.58, "optB88-vdW": 0.61, "HSE06-D3(BJ)": 0.63, "ωB97M-V": 0.68, "spread": "0.10 eV (15%)"}, "reaction_energy_with_the_by_product_in_the_gas_eV": {"r²SCAN+rVV10": 0.03, "rev-vdW-DF2": 0.08, "optB88-vdW": -0.03, "HSE06-D3(BJ)": -0.04, "ωB97M-V": -0.06, "spread": "0.14 eV"}, "the_same_with_the_product_settled_to_a_lower_form_which_the_rates_do_not_use_eV": {"r²SCAN+rVV10": -0.5, "rev-vdW-DF2": -0.35, "optB88-vdW": -0.5, "HSE06-D3(BJ)": -0.54, "ωB97M-V": -0.63, "spread": "0.28 eV (56%)"}, "desorption_barrier_of_the_by_product_eV": {"r²SCAN+rVV10": 0.5, "rev-vdW-DF2": 0.4, "optB88-vdW": 0.44, "HSE06-D3(BJ)": 0.42, "ωB97M-V": 0.36, "spread": "0.14 eV (28%)"}, "vibrations": "calculated", "log10_prefactor_per_second_at_400_C": 13.0, "notes_on_the_results": {"doubts": ["Its top is that of an earlier step, on the one way that DFT traced back from its path's start, and another way might be lower."]}}, "log10_rate_of_the_fastest_reaction_per_site_per_second": {"r²SCAN+rVV10": [1.4, 1.0, 0.8], "rev-vdW-DF2": [0.5, 0.3, 0.2], "optB88-vdW": [1.8, 1.3, 1.0], "HSE06-D3(BJ)": [1.9, 1.4, 1.1], "ωB97M-V": [1.6, 1.1, 0.9], "spread": [1.4, 1.1, 0.9]}, "other_reactions": [{"equation": "O–H* + MoOCl₄ → O–MoCl₄(OH)*", "doubts": ["Some of these results are doubtful; see the notes after them."], "r²SCAN+rVV10": {"reaction_energy_eV": -0.13}, "notes_on_the_results": {"doubts": ["At 400 °C its product mostly falls back.", "Its product is only a shoulder just past the saddle, and no settled form of it was found."]}}]}}, "co_reactant_on_the_clean_surface": {"oxidised W": {"cell": "1.46 nm², 105 atoms before the gas, 1×1 k-points and 540 eV", "doubts": ["Some of these results are doubtful; see the notes after them."], "whole_molecule": {"held_by": "no bond or hydrogen bond, going by distances", "shortest_distances_Å": {"its H to the face's H": 2.03}, "bader_charge_of_the_bound_molecule_e": 0.01, "binding_energy_eV": {"r²SCAN+rVV10": -0.1, "rev-vdW-DF2": -0.09, "optB88-vdW": -0.11, "HSE06-D3(BJ)": -0.12, "ωB97M-V": -0.1, "spread": "0.03 eV (30%)"}, "vibrations": "calculated", "desorption": {"log10_rate_constant_per_second": {"r²SCAN+rVV10": ["at once", "at once", 13.2], "rev-vdW-DF2": ["at once", "at once", 13.2], "optB88-vdW": ["at once", 13.1, 13.1], "HSE06-D3(BJ)": [13.0, 13.0, 13.0], "ωB97M-V": ["at once", "at once", 13.2], "spread": [null, null, 0.2]}}}, "fastest_reaction_by_r²SCAN+rVV10_at_400_C": {"equation": "OH* + H₂ → H* + H₂O", "doubts": ["Some of these results are doubtful; see the notes after them."], "sort": "condensation of its H–H with the face's O–H group", "lengths_at_its_top_Å": {"H–H, parting": 0.91, "H–O, forming": 1.34, "W–H, forming": 1.92}, "barrier_eV": {"rev-vdW-DF2": 1.65, "optB88-vdW": 1.72, "HSE06-D3(BJ)": 1.66, "ωB97M-V": 1.85}, "top_eV": {"rev-vdW-DF2": 1.56, "optB88-vdW": 1.61, "HSE06-D3(BJ)": 1.53, "ωB97M-V": 1.75}, "reaction_energy_with_the_by_product_in_the_gas_eV": {"r²SCAN+rVV10": 1.24, "rev-vdW-DF2": 1.17, "optB88-vdW": 1.23, "HSE06-D3(BJ)": 0.98, "ωB97M-V": 1.02, "spread": "0.26 eV (21%)"}, "vibrations": "calculated and estimated", "notes_on_the_results": {"doubts": ["A constrained structure stands in for its transition state, so its rate is rough."]}}, "other_reactions": [{"equation": "H₂ → H* + H*", "r²SCAN+rVV10": {"top_eV": 1.65, "reaction_energy_eV": 0.95}, "notes_on_the_results": {"doubts": ["At 400 °C its product mostly falls back."]}}], "notes_on_the_results": {"doubts": ["D3's coefficients for W switch near these structures, by a step of about 0.12 eV for each such atom, so HSE06-D3(BJ)'s values are less sure."]}}}, "co_reactant_on_what_the_precursor_leaves_at_250_C": {"oxidised W": {"the_fragment": "It's the product of O–H* + MoOCl₄ → O–MoOCl₃* + HCl. The fragment is taken as given. By r²SCAN+rVV10 at 250 °C and 10 Pa it forms at 10^0.8 s⁻¹ for each site. That first reaction has doubts of its own. An atom that is called the face's may be the fragment's.", "cell": "1.46 nm², 109 atoms before the gas, 1×1 k-points and 540 eV", "doubts": ["Some of these results are doubtful; see the notes after them."], "whole_molecule": {"held_by": "no bond or hydrogen bond, going by distances", "shortest_distances_Å": {"its H to the face's O": 2.68}, "bader_charge_of_the_bound_molecule_e": 0.01, "binding_energy_eV": {"r²SCAN+rVV10": -0.11, "rev-vdW-DF2": -0.11, "optB88-vdW": -0.15, "HSE06-D3(BJ)": -0.14, "ωB97M-V": -0.12, "spread": "0.04 eV (36%)"}, "vibrations": "calculated", "desorption": {"log10_prefactor_per_second_at_400_C": 12.6, "log10_rate_constant_per_second": {"r²SCAN+rVV10": [12.7, 12.7, 12.7], "rev-vdW-DF2": [12.7, 12.7, 12.7], "optB88-vdW": [12.3, 12.4, 12.4], "HSE06-D3(BJ)": [12.4, 12.5, 12.5], "ωB97M-V": [12.6, 12.6, 12.6], "spread": [0.4, 0.3, 0.3]}}}, "fastest_reaction_by_r²SCAN+rVV10_at_400_C": {"equation": "MoOCl₃* + H₂ → MoHOCl₂* + HCl", "sort": "transfer of its hydrogen to the fragment's Cl", "lengths_at_its_top_Å": {"H–H, parting": 0.91, "H–Cl, forming": 1.63, "Mo–H, forming": 1.85}, "barrier_eV": {"r²SCAN+rVV10": 1.38, "rev-vdW-DF2": 1.4, "optB88-vdW": 1.46, "HSE06-D3(BJ)": 1.57, "ωB97M-V": 1.53, "spread": "0.19 eV (14%)"}, "top_eV": {"r²SCAN+rVV10": 1.27, "rev-vdW-DF2": 1.29, "optB88-vdW": 1.31, "HSE06-D3(BJ)": 1.43, "ωB97M-V": 1.4, "spread": "0.16 eV (13%)"}, "reaction_energy_with_the_by_product_in_the_gas_eV": {"r²SCAN+rVV10": 1.13, "rev-vdW-DF2": 1.12, "optB88-vdW": 1.2, "HSE06-D3(BJ)": 0.99, "ωB97M-V": 0.71, "spread": "0.49 eV (43%)"}, "desorption_barrier_of_the_by_product_eV": {"r²SCAN+rVV10": 0.34, "rev-vdW-DF2": 0.31, "optB88-vdW": 0.37, "HSE06-D3(BJ)": 0.36, "ωB97M-V": 0.31, "spread": "0.06 eV (18%)"}, "vibrations": "calculated", "log10_prefactor_per_second_at_400_C": 9.8}, "log10_rate_of_the_fastest_reaction_per_site_per_second": {"r²SCAN+rVV10": [-9.5, -6.7], "rev-vdW-DF2": [-9.7, -6.8, -5.0], "optB88-vdW": [-9.9, -7.0, -5.1], "HSE06-D3(BJ)": [-11.1, -7.9, -5.9], "ωB97M-V": [-10.8, -7.7, -5.7]}, "other_reactions": [{"equation": "MoOCl₃* + H₂ → MoHCl₃(OH)*", "doubts": ["Some of these results are doubtful; see the notes after them."], "r²SCAN+rVV10": {"top_eV": 2.08, "reaction_energy_eV": 0.76}, "notes_on_the_results": {"doubts": ["At 400 °C its product mostly falls back.", "Its reaction energy is that of a lower form of the product, to which no way was calculated."]}}], "notes_on_the_results": {"doubts": ["D3's coefficients for W switch near these structures, by a step of about 0.12 eV for each such atom, so HSE06-D3(BJ)'s values are less sure."]}}, "SiO₂": {"the_fragment": "It's the product of O–H* + MoOCl₄ → O–MoOCl₃* + HCl. The fragment is taken as given. By r²SCAN+rVV10 at 250 °C and 10 Pa it forms at 10^1.4 s⁻¹ for each site. That first reaction has doubts of its own. An atom that is called the face's may be the fragment's.", "cell": "1.45 nm², 105 atoms before the gas, 1×1 k-points and 540 eV", "whole_molecule": {"held_by": "no bond or hydrogen bond, going by distances", "shortest_distances_Å": {"its H to the face's Cl": 3.47}, "bader_charge_of_the_bound_molecule_e": 0.0, "binding_energy_eV": {"r²SCAN+rVV10": -0.02, "rev-vdW-DF2": -0.02, "optB88-vdW": -0.03, "HSE06-D3(BJ)": -0.04, "ωB97M-V": -0.03, "spread": "0.02 eV"}, "vibrations": "calculated", "desorption": {"log10_prefactor_per_second_at_400_C": 11.1, "log10_rate_constant_per_second": {"r²SCAN+rVV10": [12.0, 11.8, 11.6], "rev-vdW-DF2": [11.9, 11.8, 11.6], "optB88-vdW": [11.9, 11.7, 11.6], "HSE06-D3(BJ)": [11.8, 11.7, 11.5], "ωB97M-V": [11.9, 11.7, 11.6], "spread": [0.2, 0.1, 0.1]}}}, "fastest_reaction_by_r²SCAN+rVV10_at_400_C": {"equation": "MoOCl₃* + H₂ → MoHOCl₂* + HCl", "sort": "transfer of its hydrogen to the fragment's Cl", "lengths_at_its_top_Å": {"H–H, parting": 0.79, "H–Cl, forming": 2.05, "Mo–H, forming": 2.06}, "barrier_eV": {"r²SCAN+rVV10": 1.24, "rev-vdW-DF2": 1.26, "optB88-vdW": 1.28, "HSE06-D3(BJ)": 1.26, "ωB97M-V": 1.21, "spread": "0.07 eV (6%)"}, "top_eV": {"r²SCAN+rVV10": 1.21, "rev-vdW-DF2": 1.24, "optB88-vdW": 1.25, "HSE06-D3(BJ)": 1.22, "ωB97M-V": 1.18, "spread": "0.07 eV (6%)"}, "reaction_energy_with_the_by_product_in_the_gas_eV": {"r²SCAN+rVV10": 1.04, "rev-vdW-DF2": 1.02, "optB88-vdW": 1.09, "HSE06-D3(BJ)": 0.84, "ωB97M-V": 0.74, "spread": "0.35 eV (34%)"}, "desorption_barrier_of_the_by_product_eV": {"r²SCAN+rVV10": 0.39, "rev-vdW-DF2": 0.35, "optB88-vdW": 0.45, "HSE06-D3(BJ)": 0.42, "ωB97M-V": 0.39, "spread": "0.10 eV (26%)"}, "vibrations": "calculated", "log10_prefactor_per_second_at_400_C": 8.9}, "log10_rate_of_the_fastest_reaction_per_site_per_second": {"r²SCAN+rVV10": [-8.8, -6.0, -4.2], "rev-vdW-DF2": [-9.0, -6.2, -4.3], "optB88-vdW": [-9.1, -6.2, -4.4], "HSE06-D3(BJ)": [-8.8, -6.0, -4.2], "ωB97M-V": [-8.5, -5.8, -4.0], "spread": [0.6, 0.4, 0.4]}, "other_reactions": [{"equation": "MoOCl₃* + H₂ → MoHCl₃(OH)*", "r²SCAN+rVV10": {"top_eV": 2.19, "reaction_energy_eV": 1.09}, "notes_on_the_results": {"doubts": ["At 400 °C its product mostly falls back."]}}]}}}